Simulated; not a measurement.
{"formula": "Rh5CuAl6", "space_group": "Immm", "property": "plasma frequency and Fermi velocity", "method": {"name": "r²SCAN", "program": "The DFT code and BoltzTraP2 26.3.1", "known_error": "In our tests on 28 metals, its plasma frequencies missed the measured ones by 13% in the median and were mostly too high, most of all in the magnets Fe and FeSn, at 1.7 and 2.6 times the measured."}, "notes": ["BoltzTraP2 interpolated the bands from 1513 irreducible k-points. The sums over the Fermi surface are at 300 K, without spin–orbit coupling. The plasma frequency is Drude's, unscreened. All electrons are taken to have one mean free path λ, which isn't calculated. Correlations that make electrons heavier are left out."], "values": {"plasma_frequency_eV": 4.39, "rms_fermi_velocity_1e5_m_per_s": 5.92, "resistivity_times_mean_free_path_1e-16_ohm_m2": 16.7, "lowest_plasma_frequency_eV": 3.47, "highest_plasma_frequency_eV": 5.17, "resistivity_times_mean_free_path_along_best_axis_1e-16_ohm_m2": 11.1, "resistivity_times_mean_free_path_along_worst_axis_1e-16_ohm_m2": 30.4}, "structure": {"cell": {"a": 4.238, "b": 5.857, "c": 12.768}, "sites": [["Rh", "2a", 0, 0, 0], ["Rh", "4i", 0, 0, 0.3319], ["Rh", "4j", 0.5, 0, 0.1639], ["Cu", "2d", 0.5, 0, 0.5], ["Al", "4h", 0, 0.2466, 0.5], ["Al", "8l", 0, 0.2513, 0.167]], "relaxed_in": "r²SCAN", "starting_structure": "a calculated one from the Alexandria database"}, "ground_state": {"method": "r²SCAN", "program": "dft", "energy_above_hull_meV_per_atom": 35, "magnetic_order": "none"}, "notes_on_the_results": {"notes": ["The plasma frequency is 5.17 eV along a, 4.36 along c and 3.47 along b, with a root mean square of 4.39. On their own k-mesh, these sums have 0.28 states per eV and atom at the Fermi level.", "The resistivity times λ is 11.1 × 10⁻¹⁶ Ω m² along a, 17.5 along c and 30.4 along b, with a harmonic mean of 16.7."]}, "run_times": {"this_property": ["r²SCAN single point with band energies, 8 runs (12 atoms, 320 k-points): from 8 s (bands at 93 k-points) to 20 s (bands at 757 k-points) on 16 vCPUs (AMD EPYC), summing to 1.9 min.", "BoltzTraP2, band interpolation and Boltzmann transport, 4 runs (12 atoms): from 8 s (6 bands, 93 irreducible k-points) to 19 s (7 bands, 1,513 irreducible k-points) on 4 vCPUs (AMD EPYC), summing to 46 s.", "Together these used 33 vCPU-minutes."]}}